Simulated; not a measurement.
{"formula": "La2RhPd4Sb3", "space_group": "P-4m2", "property": "orbital make-up of the electronic states", "method": {"name": "r²SCAN, with Löwdin's projections of the states", "program": "our DFT code", "known_error": "In our tests on 61 crystals, our DFT code and VASP agreed within 0.05 eV on a centre and 1 point on a share nine times in ten, but another choice of orbitals often changes a share by 10 to 60% of itself, and typically moves a centre by 0.1 eV, or by 0.3 for an early metal's d and 0.7 for a metal's p."}, "notes": ["Our DFT code projects the states on free atoms' orbitals, made orthogonal by Löwdin's method, and our own script averages over energy, so counts and shares are approximate.", "A shell's centre is the mean energy of the middle 80% of its filled states, over all its element's atoms, and its marks are the means around their 10% and 90% points. Its count includes its share of the bonds, so a formally empty shell has one too.", "Energies are from the Fermi level, and states are counted down to −12 eV, or −17 for La 5d, Sb 5s and Sb 5p. A shell may have gaps between its marks, so its centre is a mean and needn't be a level. Weight in a distant band can pull a mark far out, and the centre too.", "Densities of states are of both spins, and are converged to about 5%, except beside narrow peaks and in dips. Those at the Fermi level are averaged over about 0.1 eV, so beside a steep edge they take in its tail.", "The rest of the states lies in shells that aren't named, such as most elements' outer s, or in no orbital, as between the atoms. Most metals' empty p shells aren't projected on, so their neighbours' counts and shares take in part of that weight.", "The d shell of La is wide enough to take in part of the neighbours' states, so its weight in the filled states and at the Fermi level can be too high.", "The f shell of La is empty in the free atom, so its count is mixed in from other states, and its weight in the filled states and at the Fermi level depends much on the projection.", "These states are calculated without spin–orbit coupling, which would split Sb 5p."], "structure": {"cell": {"a": 4.39, "c": 11.255}, "sites": [["La", "2g", 0, 0.5, 0.2353], ["Rh", "1a", 0, 0, 0], ["Pd", "1c", 0.5, 0.5, 0.5], ["Pd", "1d", 0, 0, 0.5], ["Pd", "2g", 0, 0.5, 0.8597], ["Sb", "1b", 0.5, 0.5, 0], ["Sb", "2g", 0, 0.5, 0.6314]], "relaxed_in": "r²SCAN", "starting_structure": "a calculated one from the Alexandria database"}, "values": {"filled_shells": {"La 5d": {"electrons_per_atom": 2.1, "centre_eV": -2.47, "lower_mark_eV": null, "upper_mark_eV": -0.4}, "La 4f": {"electrons_per_atom": 0.2, "centre_eV": -1.74, "lower_mark_eV": -4.5, "upper_mark_eV": -0.2}, "Rh 4d": {"electrons_per_atom": 8.5, "centre_eV": -1.6, "lower_mark_eV": -3.9, "upper_mark_eV": -0.4}, "Pd 4d": {"electrons_per_atom": 9.3, "centre_eV": -3.38, "lower_mark_eV": -4.9, "upper_mark_eV": -1.5}, "Sb 5s": {"electrons_per_atom": 1.5, "centre_eV": -10.1, "lower_mark_eV": -10.7, "upper_mark_eV": -5.2}, "Sb 5p": {"electrons_per_atom": 3.4, "centre_eV": -3.59, "lower_mark_eV": -5.4, "upper_mark_eV": -0.7}}, "states_at_the_fermi_level_per_eV_per_atom": 0.69, "mean_states_per_eV_per_atom_in_ranges_from_the_fermi_level": {"−1.5 to 0 eV": 0.87, "−0.3 to 0 eV": 0.71, "0 to 0.3 eV": 0.61, "0 to 1.5 eV": 0.46}, "shares_at_the_fermi_level_percent": {"Sb 5p": 25, "Rh 4d": 22, "Pd 4d": 22, "La 5d": 18, "La 4f": 3, "Sb 5s": 2, "the rest": 7}, "states_at_the_fermi_level_per_eV_per_atom_of_its_element": {"La 5d": 0.63, "La 4f": 0.12, "Rh 4d": 1.55, "Pd 4d": 0.39, "Sb 5s": 0.039, "Sb 5p": 0.58}}, "ground_state": {"method": "r²SCAN", "program": "our DFT code", "energy_above_hull_meV_per_atom": 109, "magnetic_order": "none"}, "notes_on_the_results": {"notes": ["Part of La 5d lies far down, among the s bands, which pull its lower mark down to −7.0 eV, so that isn't given as a value.", "Within 1.5 eV of the Fermi level the density of states, per eV and atom and averaged over about 0.1 eV, is highest (1.20) at −0.60 eV. It stays above half of that from −1.08 to +0.18 eV. Within 1.5 eV of the Fermi level it is lowest (0.26) at +0.65 eV."]}, "run_times": {"this_property": ["Our DFT code, r²SCAN single point with density of states (10 atoms, 256 k-points, 1,350-point k-mesh for the density of states): 65 s on 16 vCPUs (Intel Xeon)."]}}